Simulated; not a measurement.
{"formula": "Na3MnCr3O8", "space_group": "R-3m", "property": "effective masses", "method": {"name": "r²SCAN+U without spin–orbit coupling or phonons, as the bare bands' conductivity masses, averaged over each edge's carriers at 300 K", "program": "The DFT code and BoltzTraP2 26.3.1"}, "notes": ["A carrier's mass is the harmonic mean over directions.", "The distance to the next band is the least at one k-point, among the states within 0.1 eV of the edge.", "The masses are averaged over magnetic domains.", "The moments are held in their order, which a real crystal may have lost at 300 K. Another order, even of nearly the same energy, can halve or double a heavy mass.", "These masses can depend strongly on the U, and with the same U two codes differed by a quarter in one of our tests. Real carriers in such a crystal may hop as small polarons, which are left out.", "The remaining notes are on the crystal's structure and ground state.", "A non-collinear magnetic order, of which none was calculated, may be lower.", "In our tests on oxides, the gap in r²SCAN with a U missed measured ones by 0.5 eV on average, and was about as often too wide as too narrow.", "r²SCAN+U can choose the wrong magnetic order, or give one to a crystal that really has none."], "caution": "Some of these results are doubtful; see the notes after them.", "structure": {"cell": {"a": 5.874, "c": 16.153}, "sites": [["Na", "9d", 0.5, 0, 0.5], ["Mn", "3a", 0, 0, 0], ["Cr", "9e", 0.5, 0, 0], ["O", "6c", 0, 0, 0.2677], ["O", "18h", 0.1601, 0.8399, 0.063]], "relaxed_in": "r²SCAN+U (U = 1.7 eV on Mn and 1 eV on Cr)", "starting_structure": "a calculated one, made by putting other elements into a structure from the Materials Project or the Crystallography Open Database and relaxing it with the learned potential PET-OMat"}, "values": {"electron_mass_mₑ": 2.0, "electron_masses_by_direction_mₑ": {"in the ab plane": 1.7, "along c": 3.3}, "electron_density_of_states_mass_mₑ": 2.3, "effective_density_of_conduction_states_at_300_K_per_cm3": 8.6e+19, "distance_to_the_next_conduction_band_of_its_spin_eV": 0.23, "hole_mass_mₑ": 5.5, "hole_masses_by_direction_mₑ": {"in the ab plane": 4.7, "along c": 8.4}, "hole_density_of_states_mass_mₑ": 6.4, "effective_density_of_valence_states_at_300_K_per_cm3": 4.1e+20, "distance_to_the_next_valence_band_of_its_spin_eV": 0.05}, "ground_state": {"method": "r²SCAN+U", "program": "dft", "energy_above_hull_meV_per_atom": 0, "magnetic_order": "antiferromagnetic"}, "notes_on_the_results": {"notes": ["The gap of these bands, 1.83 eV, is well under HSE06's, 3.16, but HSE06 can overstate the gaps of such compounds, so either may be the nearer.", "The magnetic cell is twice as large as the crystal's primitive cell. That folds the bands, so the next band can be the same one, brought from another wavevector.", "The remaining notes are on the crystal's structure and ground state.", "In its magnetic order, a distortion shifts atoms by up to 0.02 Å, which is averaged out in the structure that is given."], "on_the_method": {"known_error": "We have no test on magnets or on bands as narrow as its holes', whose masses depend strongly on the functional and the U, and whose real carriers often hop as small polarons."}}, "run_times": {"this_property": ["r²SCAN+U single point with band energies, 5 runs (30 atoms, 160 k-points, spin-polarised): from 43 s (bands at 53 k-points) to 7.3 min (bands at 195 k-points) on 16 vCPUs, summing to 18 min.", "BoltzTraP2, band interpolation and Boltzmann transport (30 atoms, 16 bands, 446 irreducible k-points): 8 s on 4 vCPUs (AMD EPYC).", "Together these used 4.9 vCPU-hours."]}}